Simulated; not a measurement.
{"formula": "ZnGe(PO4)2", "space_group": "C2/m", "property": "lattice thermal conductivity", "of": {"temperature_K": 300}, "method": {"name": "the phonons' Boltzmann equation with three-phonon, four-phonon and isotope scattering, and wave-like tunnelling between branches, on forces from r²SCAN", "program": "The DFT code, and phono3py 4.13, with our own scripts for the force constants, the four-phonon rates and the isotopes' scattering", "known_error": "In our test of r²SCAN near 300 K on 44 crystals that are bonded in three dimensions, it lay typically 13% above single crystals' measured values and 50% above polycrystals', and one in ten was off by a factor of 2. Our first tests had four-phonon rates from the quartic constants alone. With this record's method, on r²SCAN's or r²SCAN+rVV10's forces from the DFT code, 68 crystals' conductivities near 300 K lay a median of 12% above their measured values, and missed them by a factor of 1.3 on average. Most of those have no molecular ion."}, "notes": ["The crystal is taken as perfectly ordered, and any mixing of its elements on one kind of site, as in a solid solution, would usually lower the conductivity, and greatly if their masses differ widely.", "The conductivity is a mean over directions, for the perfect lattice as it is at 0 K, whether or not that survives to this temperature.", "The force constants were fitted to the forces in 118 randomly displaced supercells, with Born charges found by perturbation theory with r²SCAN.", "The strongest bonds set the cubic forces' share, which says little of a loosely held atom.", "The carriers' medians are weighted by the heat that each mode carries, and that of the free path needn't be the product of the other two. These medians follow whichever modes still carry the heat, so more scattering can raise them.", "The carriers' speed along a direction is only its part that way, and the figures that name no direction are of the mean.", "Branches are counted from the lowest at each wavevector.", "The phonons' mesh has 630 wavevectors, and a listed mode's share of the heat is that of all its equivalent wavevectors together. The modes nearest Γ also stand for the longer waves that the mesh misses, so their shares, and those of the lowest frequencies, depend on the mesh. The four-phonon rates are sampled at random, so the lifetime and share of a mode that is scattered mostly that way can be far off.", "Tunnelling between branches is in the conductivity, and is left out of the shares of the heat and of the medians.", "Wavevectors q are in the reciprocal axes of the conventional cell.", "The remaining notes are on the crystal's structure and ground state.", "The gap in r²SCAN is typically 20 to 30% too narrow, by our tests."], "values": {"conductivity_W_per_m_K": 3.6, "conductivity_by_axis_W_per_m_K": {"a": 3.6, "b": 4.8, "c": 2.2}, "principal_conductivities_W_per_m_K": [1.8, 4.2, 4.8], "isotopically_pure_conductivity_W_per_m_K": 3.6, "conductivity_in_100_nm_grains_W_per_m_K": 3.2, "conductivity_by_axis_within_one_100_nm_grain_W_per_m_K": {"a": 3.0, "b": 4.4, "c": 2.0}, "frequency_below_which_heat_is_carried_in_100_nm_grains_cm-1": {"50%": 163, "90%": 364}, "percent_of_heat_by_the_lowest_three_branches_in_100_nm_grains": 29, "lattice_thermal_diffusivity_mm2_per_s": 1.4, "isochoric_heat_capacity_MJ_per_m3_K": 2.47, "heat_carriers": {"median_free_path_nm": 4.6, "median_speed_km_per_s": 3.2, "median_lifetime_ps": 1.5, "percent_of_heat_capacity_that_carries_half_the_heat": 4.4}, "heat_carriers_along_the_best_direction": {"median_speed_km_per_s": 2.8, "median_lifetime_ps": 1.3, "percent_of_heat_capacity_that_carries_half_the_heat": 2.8}, "heat_carriers_along_the_worst_direction": {"median_speed_km_per_s": 1.5, "median_lifetime_ps": 1.3, "percent_of_heat_capacity_that_carries_half_the_heat": 3.8}, "frequency_below_which_heat_is_carried_cm-1": {"50%": 147, "90%": 348}, "percent_of_heat_by_frequency_cm-1": {"0 to 50": 12, "50 to 100": 22, "100 to 150": 18, "150 to 200": 14, "200 to 250": 12, "250 to 300": 8, "300 to 350": 6, "350 to 400": 3, "400 to 450": 2, "450 to 500": 1, "over 500": 4}, "percent_of_heat_by_branch": {"1": 5, "2": 9, "3": 18, "4": 17, "5": 11, "6": 3, "7 to 36": 38}, "modes_that_carry_the_most_heat": [{"branch": 4, "at": "q = (1/5, 0, 0)", "equivalent_wavevectors": 2, "frequency_cm-1": 62, "speed_km_per_s": 7.4, "lifetime_ps": 16, "percent_of_heat": 6.0}, {"branch": 3, "at": "q = (0, 0, 1/7)", "equivalent_wavevectors": 2, "frequency_cm-1": 45, "speed_km_per_s": 7.1, "lifetime_ps": 9.4, "percent_of_heat": 2.6}, {"branch": 2, "at": "q = (0, 1/9, 0)", "equivalent_wavevectors": 2, "frequency_cm-1": 33, "speed_km_per_s": 4.5, "lifetime_ps": 21, "percent_of_heat": 2.3}, {"branch": 1, "at": "q = (1/5, 0, 0)", "equivalent_wavevectors": 2, "frequency_cm-1": 32, "speed_km_per_s": 3.5, "lifetime_ps": 13, "percent_of_heat": 1.1}, {"branch": 4, "at": "q = (1/5, 1/9, 0)", "equivalent_wavevectors": 4, "frequency_cm-1": 93, "speed_km_per_s": 7.6, "lifetime_ps": 1.6, "percent_of_heat": 1.0}, {"branch": 3, "at": "q = (0, 1/3, 1/7)", "equivalent_wavevectors": 4, "frequency_cm-1": 100, "speed_km_per_s": 3.9, "lifetime_ps": 8.2, "percent_of_heat": 0.9}, {"branch": 2, "at": "q = (0, 1/9, 1/7)", "equivalent_wavevectors": 4, "frequency_cm-1": 47, "speed_km_per_s": 4.2, "lifetime_ps": 4.4, "percent_of_heat": 0.8}, {"branch": 3, "at": "q = (0, 2/9, 1/7)", "equivalent_wavevectors": 4, "frequency_cm-1": 73, "speed_km_per_s": 4.2, "lifetime_ps": 4.9, "percent_of_heat": 0.7}], "heat_capacity_weighted_anharmonic_linewidth_percent_of_frequency": 3.1, "cubic_forces_at_classical_thermal_displacements_percent_of_harmonic": 12, "four_phonon_percent_of_heat_carrying_phonons_scattering": 22, "tunnelling_percent_of_conductivity": 11}, "structure": {"cell": {"a": 7.712, "b": 5.146, "c": 6.493, "beta": 93.41}, "sites": [["Zn", "2a", 0, 0, 0], ["Ge", "2c", 0, 0, 0.5], ["P", "4i", 0.3428, 0, 0.2716], ["O", "4i", 0.2322, 0, 0.4594], ["O", "4i", 0.2429, 0, 0.0668], ["O", "8j", 0.0374, 0.2541, 0.7135]], "relaxed_in": "r²SCAN", "starting_structure": "a calculated one, made by putting other elements into a structure from the Materials Project or the Crystallography Open Database and relaxing it with the learned potential PET-OMat"}, "ground_state": {"method": "r²SCAN", "program": "dft", "energy_above_hull_meV_per_atom": 23, "magnetic_order": "none"}, "notes_on_the_results": {"notes": ["The isotopes' scattering is by Tamura's formula, with each atom's density of modes from our own sum over 27,777 wavevectors, in place of phono3py's widths.", "The four-phonon rates are our own sum of the golden rule. Beside the quartic constants, their amplitude has the cubic ones in second order, which cancel much of the quartic term where stiff bonds swing.", "Resonances, which the three-phonon rates already count, are subtracted from the four-phonon ones, and a rate that then falls below zero is set to zero.", "The direction of the lowest principal value lies 26° from c.", "The conductivity would be 42% higher without four-phonon scattering, and unchanged in the relaxation-time approximation.", "Our own correction for the longest sound waves, which phono3py's mesh samples poorly, gives 8% of the conductivity.", "The grains' walls are taken to scatter every phonon. The conductivity in grains includes 0.39 W/(m K) of tunnelling, which was calculated again with the walls' scattering added to the modes' widths. The values by axis within one grain include tunnelling.", "Tunnelling isn't calculated again for the mean values without four-phonon scattering and with one isotope of each element, but is held at 0.39 W/(m K).", "By the fitted force constants, the lowest optical mode at Γ is 57 cm⁻¹, moving the atoms mostly along b, with 79% of its kinetic energy on Zn and 11% on Ge; and the lowest mode of the waves that double the cell, at q = (0, 0, 1/2), is 41 cm⁻¹, moving the atoms mostly along b, with 98% of its kinetic energy on Zn. A mode can be low because its atoms are heavy, so these shares needn't show which atom is held most loosely.", "A separate calculation of its harmonic spectrum, by frozen waves, found no imaginary mode at its own wavevectors."]}, "run_times": {"this_property": ["Drawing of randomly displaced supercells: 2 s on 4 vCPUs (AMD EPYC).", "r²SCAN single point, 26 runs: from 7 s (48 atoms, 12 k-points) to 12 s (60 atoms, 2×2×2 k-mesh) on 16 vCPUs (AMD EPYC), summing to 3.7 min.", "r²SCAN single point, 96 runs: from 8 s (36 atoms, 2×2×2 k-mesh) to 21 s (60 atoms, 6 k-points) on 4 vCPUs (AMD EPYC), summing to 25 min.", "r²SCAN DFPT permittivity and Born charges with their ground state (12 atoms, 75 k-points, further k-points of its own for the field's response): 9 s on 16 vCPUs (AMD EPYC).", "phono3py and our own script, phonon Boltzmann transport with three-phonon scattering and randomly sampled four-phonon processes, after a fit of force constants to given forces (12 atoms, 630 three-phonon q-points): 16 min on 16 vCPUs (AMD EPYC).", "Together these used 7.0 vCPU-hours."]}}